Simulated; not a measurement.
{"material": "amorphous Si₈₀Zn₁₂P₈ oxide", "nominal_atomic_percent": {"O": 65.75, "P": 2.74, "Si": 27.4, "Zn": 4.11}, "how_its_cells_were_made": "The learned potential PET-MAD-S 1.6 cooled 6 melts of about 100 atoms (starting temperature 4200 to 4500 K) at 91 to 99 K/ps, with its pressure corrected to DFT's, to 45% of their starting temperature, and then to 300 K in a few ps. VASP, in r²SCAN+rVV10 without spin, then relaxed each glass's atoms and volume at 0 K. Springs kept the hot anions from pairing. So fast a quench leaves more disorder than a real glass has, and the composition may really crystallise or unmix.", "cell": "Number 3 of 6. One cell's values scatter about the glass's.", "atoms_in_the_cell": {"O": 65, "P": 2, "Si": 28, "Zn": 4}, "structure": {"method": "A learned potential's quench, last relaxed in r²SCAN+rVV10 by our DFT code.", "cubic_cell_side_angstrom": 11.388, "positions_angstrom": {"O": [[2.41, 6.18, 4.51], [1.67, 0.12, 11.15], [7.65, 9.91, 1.82], [2.54, 2.61, 0.16], [5.66, 3.85, 7.57], [4.38, 10.51, 5.96], [4.83, 7.07, 3.95], [7.18, 1.88, 6.51], [5.18, 9.01, 2.18], [4.65, 1.48, 7.26], [7.72, 7.17, 4.57], [9.86, 10.19, 3.4], [1.73, 9.37, 9.62], [9.81, 8.99, 0.92], [6.87, 4.69, 4.25], [10.53, 4.63, 10.21], [4.61, 4.14, 0.27], [10.28, 9.48, 9.87], [5.82, 0.12, 2.7], [10.63, 7.16, 5.97], [4.39, 2.25, 9.72], [4.53, 4.34, 2.96], [9.63, 2.24, 6.74], [7.77, 9.07, 10.52], [4.61, 6.51, 1.42], [9.57, 0.33, 1.45], [11.24, 4.34, 1.29], [3.44, 8.02, 5.92], [4.41, 5.55, 6.12], [2.73, 7.99, 2.64], [2.92, 7.14, 9.06], [8.39, 9.04, 6.28], [9.26, 0.6, 10.29], [0.45, 6.9, 9.48], [0.1, 1.68, 4.42], [2.45, 5.08, 1.49], [9.82, 5.9, 8.07], [9.16, 5.11, 5.55], [0.21, 0.09, 8.97], [6.78, 9.64, 4.24], [0.18, 4.65, 6.43], [9.47, 7.03, 10.5], [8.65, 2.13, 4.37], [0.57, 6.32, 2.81], [5.47, 11.25, 9.29], [7.26, 1.14, 0.62], [0.12, 2.26, 11.04], [5.96, 8.32, 6.26], [6.43, 2.64, 2.65], [5.19, 6.41, 8.5], [4.95, 8.12, 10.35], [9.2, 2.84, 0.39], [1.19, 8.27, 7.31], [9.2, 10.89, 8.0], [8.77, 0.12, 5.63], [6.99, 5.84, 6.66], [1.1, 1.41, 2.01], [0.98, 8.42, 4.56], [2.76, 1.63, 4.11], [5.24, 2.82, 5.07], [1.28, 3.71, 3.37], [10.86, 9.85, 6.19], [4.41, 8.88, 8.12], [4.74, 1.56, 0.87], [2.85, 0.27, 8.77]], "P": [[4.39, 7.64, 9.07], [8.57, 1.69, 5.81]], "Si": [[4.11, 2.64, 11.25], [1.36, 1.56, 0.42], [0.23, 8.42, 6.0], [5.77, 3.63, 3.73], [1.61, 7.28, 3.6], [3.8, 6.66, 5.14], [10.35, 5.67, 6.54], [5.56, 5.43, 7.24], [7.24, 8.53, 5.29], [4.06, 5.0, 1.54], [9.26, 10.12, 1.94], [7.7, 5.68, 5.21], [1.48, 7.96, 8.86], [10.09, 10.99, 9.33], [4.38, 0.89, 8.81], [10.61, 3.57, 0.02], [6.35, 9.98, 2.73], [10.41, 6.11, 9.56], [4.33, 7.68, 2.51], [6.09, 1.37, 1.72], [1.03, 4.86, 2.25], [4.54, 9.05, 6.49], [9.24, 8.62, 10.81], [1.63, 10.99, 9.6], [5.69, 2.54, 6.61], [1.38, 2.08, 3.48], [8.84, 1.26, 0.31], [9.35, 10.28, 6.54]], "Zn": [[10.0, 0.67, 3.69], [3.64, 0.53, 5.18], [11.1, 3.03, 5.73], [6.16, 9.75, 10.06]]}}, "density": {"method": "The volume that VASP's r²SCAN+rVV10 gave after the learned potential's quench.", "known_error": "It was 4% from the measured density (root mean square) in 45 oxide glasses and dense films.", "g_per_cm3": 2.42}, "thermal_conductivity": {"method": "Calculated by the harmonic theory of Allen and Feldman, in r²SCAN+rVV10 without spin, by our plane-wave PAW DFT code. That relaxed the cell's atoms again at its volume, to 0.003 eV/Å, and found its force constants by perturbation theory, at 500 eV and Γ. They were interpolated to 4×4×4 wavevectors, with the long-ranged forces of the Born charges. A mode's diffusivity sums its couplings to the others by the heat flux, and we gave that sum's delta function a Gaussian's standard deviation of 1.5 meV, which is four spacings of the lower half of the modes. The modes have Bose–Einstein statistics, and the structure is frozen at every temperature. Anharmonicity, the long free paths of sound waves, any electrons' heat and a film's interfaces are left out.", "known_error": "It usually reads low, and it failed its check on films. For about 55 bulk oxide glasses at room temperature, it gave a median 0.8 of the measured value, and 0.65 to 1.1 for eight in ten. About a quarter of those were measured as diffusivities, which we multiplied by our own heat capacities. For 19 oxide and nitride films the median was 0.8 too, but that range was 0.5 to 1.6, and it predicted the changes between one laboratory's films no better than assuming none. In–Zn and In–Ga–Zn oxides read 0.45 to 0.75, and no oxide of Hf or Zr could be checked. Other temperatures are nearly unchecked, and the cold values can be much lower still, as Si₃N₄'s was at 100 K.", "at_300_k_w_per_m_k": 0.8, "along_x_y_and_z_at_300_k_w_per_m_k": [0.756, 0.94, 0.705], "by_temperature_w_per_m_k": {"100 K": 0.405, "150 K": 0.555, "200 K": 0.661, "250 K": 0.74, "300 K": 0.8, "400 K": 0.886, "500 K": 0.942, "600 K": 0.979}}, "dielectric_response": {"method": "Perturbation theory in r²SCAN+rVV10 by our DFT code, on a shifted 2×2×2 mesh, with the ions' part from the harmonic modes at Γ. One soft mode can dominate that part in a cell.", "known_error": "These weren't themselves checked against measurements. In 356 oxide cells both constants were a median 2% above those of a method in VASP, whose static constant erred by about 25% against measured oxides. That one was 1.6 to 1.8 times too high for five of nine films with much La or Zr, and only 0.4 to 0.6 of the four highest measured constants, those of Nb₂O₅, SrTa₂O₆, LaLuO₃ and a bismuth borate.", "electronic_dielectric_constant": 2.21, "static_dielectric_constant": 4.54, "mean_born_charges_e": {"O": -1.6, "P": 3.35, "Si": 3.21, "Zn": 1.88}}, "run_times": ["r²SCAN+rVV10 relaxation, perturbation theory with a field and Allen–Feldman sums in our DFT code (99 atoms): 420 s on 16 vCPUs (AMD EPYC)."]}